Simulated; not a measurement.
{"formula": "C3H5NO2SZn", "space_group": "P2_12_12_1", "property": "vacancy", "of": {"defect": "O vacancy", "charge": 0}, "method": {"name": "r²SCAN+rVV10 supercell, relaxed in a fixed cell", "program": "dft", "known_error": "In 25 pure metals the vacancy's energy was 0.3 eV from the measured one on average and up to 1.1 eV off, and O's in twelve oxides 0.8 eV and up to 1.9; no alloy or metallic compound was checked, and of magnetic compounds only two oxides, whose O vacancies were 0.3 and 0.9 eV too high."}, "notes": ["Only the neutral defect was calculated, though in a crystal with a gap a charged one may cost less.", "An element's sites are numbered in the order in which the structure lists them.", "The remaining notes are on the crystal's structure and ground state.", "The gap in r²SCAN+rVV10 is typically 20 to 30% too narrow, by our tests."], "caution": "Some of these results are doubtful; see the notes after them.", "structure": {"cell": {"a": 5.931, "b": 8.739, "c": 9.35}, "sites": [["N", "4a", 0.1788, 0.2069, 0.24], ["H", "4a", 0.0204, 0.2256, 0.2774], ["H", "4a", 0.1342, 0.3672, 0.7242], ["H", "4a", 0.1936, 0.1933, 0.6341], ["H", "4a", 0.162, 0.8231, 0.9396], ["H", "4a", 0.1891, 0.0916, 0.2251], ["Zn", "4a", 0.2295, 0.3221, 0.0505], ["C", "4a", 0.0815, 0.2487, 0.7105], ["C", "4a", 0.1582, 0.7439, 0.8486], ["C", "4a", 0.2277, 0.5861, 0.9028], ["O", "4a", 0.0966, 0.5228, 0.9941], ["O", "4a", 0.094, 0.4706, 0.358], ["S", "4a", 0.1083, 0.1454, 0.88]], "relaxed_in": "r²SCAN+rVV10", "starting_structure": "a measured one from the Crystallography Open Database"}, "values": {"formation_energy_with_its_atom_put_in_its_element_eV": null, "element_as": null, "change_of_net_moment_muB": null}, "ground_state": {"method": "r²SCAN+rVV10", "program": "dft", "energy_above_hull_meV_per_atom": 161, "magnetic_order": "none"}, "notes_on_the_results": {"notes": ["Its energy isn't settled. Of the 45 atoms over 5.0 Å away, it moves 1 by more than the 0.5 Å that is allowed. The largest such move is H's 0.51 Å, so the supercell may be too small for it, or the crystal unstable. In a supercell of 104 atoms that repeats every 10.6 Å, the calculation gave 4.54 eV for the vacancy on O1, against O₂ molecules. A lone vacancy's energy in this crystal may be very different, so nothing here counts as a value. A learned potential (PET-OMat) gave DFT its first guess."]}, "run_times": {"this_property": ["The learned potential PET-OMat, relaxations of a supercell with a vacancy (103 atoms, 2 defect positions): 7.8 min on 16 vCPUs (AMD EPYC).", "r²SCAN+rVV10 relaxation in a fixed cell, 5 runs (9 k-points): from 31 s (103 atoms, 9 steps) to 80 s (103 atoms, 12 steps) on 16 vCPUs, summing to 3.9 min.", "r²SCAN+rVV10 single point, 12 runs: from 13 s (103 atoms, 9 k-points) to 42 s (103 atoms, 9 k-points, spin-polarised) on 16 vCPUs, summing to 5.7 min.", "r²SCAN+rVV10 single point (52 atoms, 18 k-points): 22 s on 4 vCPUs (AMD EPYC).", "Together these used 4.7 vCPU-hours.", "Its runs, timed or not, include those on the perfect crystal, but not any shared ones behind its element's energy."]}}